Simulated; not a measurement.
{"series": "Atoms on a site of Se, beside a vacancy on a site of Se across the layer, in monolayer ZrSe₂", "what_changes": "what is put in", "about": "These values are gathered from the members' own records, and the series may have further members that aren't given here. A pair of members is compared in the methods that have both. The methods disagree on it if two put it in opposite orders, each by more than any stated margin, and it's otherwise too close to tell if one is within that margin. Signs are counted likewise. A percentage is null where the mean size is within the margin. Agreement between methods doesn't show that they're right.", "quantities": [{"quantity": "the neutral defect's formation energy, with every element from its own phase, in eV", "methods_and_checks": ["Plane-wave DFT, of single defects or pairs in free-standing monolayers, in cells of 72 to 252 sites at Γ, with no spin–orbit coupling. Each charge's lowest shape and spin was searched for, and charged cells are corrected to a lone defect. HSE06, r²SCAN+rVV10 and rev-vdW-DF2 are relaxed on their own lattices. The screened hybrid, whose exact exchange follows the sheet's screening, is a single point on HSE06's structure. X_Y is X on a site of Y, v a vacancy, ad an adatom and i an interstitial. The levels missed their lab check, by about 15% of the gap against 12 that were measured on substrates, and ordered those no better than chance. HSE06's type of doping was right in 24 of 26 cases. No formation energy was checked against a measurement."], "members": [{"member": "v_Se–v_Se(across)", "note": "A carrier spreads over the cell, so this value depends on the cell's size. In r²SCAN+rVV10 it moves by +0.45 eV from Γ to the zone's boundary. At the charge 0 the same atoms were 0.4 eV lower as another defect, in HSE06, which isn't counted.", "HSE06": 6.41, "r²SCAN+rVV10": 6.24, "rev-vdW-DF2": 5.11}, {"member": "Zr_Se–v_Se(across)", "note": "The defect overlaps its images, so this value depends on the cell's size. In r²SCAN+rVV10 it moves by +0.35 eV from Γ to the zone's boundary. In r²SCAN+rVV10 and rev-vdW-DF2 a carrier spreads over the cell, unlike in HSE06. At the charge 0, r²SCAN+rVV10 has another shape or spin than HSE06, and rev-vdW-DF2 starts from that.", "HSE06": 7.32, "r²SCAN+rVV10": 7.29, "rev-vdW-DF2": 6.29}], "agreement": {"margin": 0.1, "all methods": {"on_each_member's_sign": {"agree": 2, "disagree": 0}, "on_each_pair's_order": {"agree": 1, "disagree": 0}}, "r²SCAN+rVV10 against HSE06": {"on_each_member's_sign": {"agree": 2, "disagree": 0}, "on_each_pair's_order": {"agree": 1, "disagree": 0}, "mean_difference": -0.1, "mean_absolute_difference_as_percent_of_the_mean_size": 1.5, "mean_absolute_difference_in_changes_between_members_as_percent_of_their_mean_size": 15.4}, "rev-vdW-DF2 against HSE06": {"on_each_member's_sign": {"agree": 2, "disagree": 0}, "on_each_pair's_order": {"agree": 1, "disagree": 0}, "mean_difference": -1.17, "mean_absolute_difference_as_percent_of_the_mean_size": 17.0, "mean_absolute_difference_in_changes_between_members_as_percent_of_their_mean_size": 29.7}}}, {"quantity": "the (+1/0) level, in eV above the middle of each method's own gap", "methods_and_checks": ["Plane-wave DFT, of single defects or pairs in free-standing monolayers, in cells of 72 to 252 sites at Γ, with no spin–orbit coupling. Each charge's lowest shape and spin was searched for, and charged cells are corrected to a lone defect. HSE06, r²SCAN+rVV10 and rev-vdW-DF2 are relaxed on their own lattices. The screened hybrid, whose exact exchange follows the sheet's screening, is a single point on HSE06's structure. X_Y is X on a site of Y, v a vacancy, ad an adatom and i an interstitial. The levels missed their lab check, by about 15% of the gap against 12 that were measured on substrates, and ordered those no better than chance. HSE06's type of doping was right in 24 of 26 cases. No formation energy was checked against a measurement."], "members": [{"member": "v_Se–v_Se(across)", "note": "HSE06's gap is 1.21 eV. A carrier spreads over the cell, so this is a shallow, band-like level whose depth is mostly set by the cell's size, above all in the screened hybrid. In r²SCAN+rVV10 it moves by +0.09 eV from Γ to the zone's boundary. At the charge 0 the same atoms were 0.4 eV lower as another defect, in HSE06, which isn't counted.", "HSE06": 0.42, "screened hybrid": 0.4, "r²SCAN+rVV10": 0.27, "rev-vdW-DF2": 0.15}, {"member": "Zr_Se–v_Se(across)", "note": "HSE06's gap is 1.21 eV. In r²SCAN+rVV10, rev-vdW-DF2 and r²SCAN+rVV10 with spin–orbit coupling a carrier spreads over the cell, unlike in HSE06. At the charge 0, r²SCAN+rVV10 has another shape or spin than HSE06, and rev-vdW-DF2 starts from that.", "HSE06": 0.4, "screened hybrid": 0.39, "r²SCAN+rVV10": 0.27, "rev-vdW-DF2": 0.1}], "agreement": {"margin": 0.1, "all methods": {"on_each_member's_sign": {"agree": 1, "disagree": 0, "too_close_to_tell": 1}, "on_each_pair's_order": {"agree": 0, "disagree": 0, "too_close_to_tell": 1}}, "screened hybrid against HSE06": {"on_each_member's_sign": {"agree": 2, "disagree": 0}, "on_each_pair's_order": {"agree": 0, "disagree": 0, "too_close_to_tell": 1}, "mean_difference": -0.015, "mean_absolute_difference_as_percent_of_the_mean_size": 3.7, "mean_absolute_difference_in_changes_between_members_as_percent_of_their_mean_size": null}, "r²SCAN+rVV10 against HSE06": {"on_each_member's_sign": {"agree": 2, "disagree": 0}, "on_each_pair's_order": {"agree": 0, "disagree": 0, "too_close_to_tell": 1}, "mean_difference": -0.14, "mean_absolute_difference_as_percent_of_the_mean_size": 34.1, "mean_absolute_difference_in_changes_between_members_as_percent_of_their_mean_size": null}, "rev-vdW-DF2 against HSE06": {"on_each_member's_sign": {"agree": 1, "disagree": 0, "too_close_to_tell": 1}, "on_each_pair's_order": {"agree": 0, "disagree": 0, "too_close_to_tell": 1}, "mean_difference": -0.285, "mean_absolute_difference_as_percent_of_the_mean_size": 69.5, "mean_absolute_difference_in_changes_between_members_as_percent_of_their_mean_size": null}}}]}